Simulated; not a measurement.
{"formula": "SrMg5Ag2", "space_group": "Immm", "property": "electric field gradients and quadrupole couplings", "method": {"name": "r²SCAN", "program": "dft", "known_error": "In our tests on 74 crystals, 83 quadrupole couplings of various elements lay typically 10% from the measured ones, and within 25% four times in five, though small ones can be far off."}, "notes": ["The gradients are for atoms at rest. Vzz is the tensor's principal value of largest size. A coupling is the size of eQVzz/h, for the isotope's tabulated quadrupole moment Q (Stone, IAEA, INDC(NDS)-0833, 2021). A site's number counts its element's sites in the structure's order."], "caution": "Some of these results are doubtful; see the notes after them.", "structure": {"cell": {"a": 4.381, "b": 8.423, "c": 10.61}, "sites": [["Sr", "2a", 0, 0, 0], ["Mg", "2d", 0.5, 0, 0.5], ["Mg", "8l", 0, 0.1854, 0.3426], ["Ag", "4j", 0.5, 0, 0.2437]], "relaxed_in": "r²SCAN", "starting_structure": "a calculated one from the Alexandria database"}, "values": {"sites": {"Sr": {"Vzz_1e21_V_per_m2": 4.82, "asymmetry": 0.03, "isotope": "87Sr", "quadrupole_coupling_size_MHz": 35.6, "highest_NQR_line_MHz": 5.93}, "Mg1": {"Vzz_1e21_V_per_m2": -1.27, "asymmetry": 0.31, "Vzz_axis": "along c (towards a neighbouring Ag)", "isotope": "25Mg", "quadrupole_coupling_size_MHz": 6.12, "highest_NQR_line_MHz": 1.8}, "Mg2": {"Vzz_1e21_V_per_m2": -0.8, "asymmetry": 0.46, "Vzz_axis": "along b (towards a neighbouring Mg)", "isotope": "25Mg", "quadrupole_coupling_size_MHz": 3.83, "highest_NQR_line_MHz": 1.11}, "Ag": {"Vzz_1e21_V_per_m2": -2.6, "asymmetry": 0.27}}}, "ground_state": {"method": "r²SCAN", "program": "dft", "energy_above_hull_meV_per_atom": 26, "magnetic_order": "none"}, "notes_on_the_results": {"notes": ["At Sr and Ag, a coarser mesh of k-points may change the gradient by up to a quarter, or by 0.04 × 10²¹ V/m² where it is small."]}, "run_times": {"this_property": ["r²SCAN single point with electric field gradients, 2 runs (8 atoms): 11 s (1,080 k-points) and 15 s (2,160 k-points) on 16 vCPUs (AMD EPYC)."]}}